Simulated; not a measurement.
{"formula": "YAgF4", "space_group": "I4_1/amd", "property": "band gap under pressure", "method": {"name": "r²SCAN, from cells of slightly less and more volume with the shape and atoms relaxed, at 0 K", "program": "dft", "known_error": "In our tests of r²SCAN on nine mostly stiff crystals without moments, the gap's dE/d ln V was on average 1.0 eV from the measured one and its dE/dP 7 meV per GPa, though a soft crystal's error per GPa can be many times that."}, "notes": ["The remaining notes are on the crystal's structure and ground state.", "r²SCAN puts Cu's and Ag's filled d levels too high, so such a compound's gap is typically 1 to 2 eV too narrow, and can close."], "caution": "Some of these results are doubtful; see the notes after them.", "values": {"gap_slope_with_pressure_meV_per_GPa": -0.5, "gap_slope_with_log_volume_eV": 0.05, "least_direct_gap_slope_with_log_volume_eV": 0.05, "hydrostatic_bulk_modulus_GPa": 92.0}, "structure": {"origin_choice": 2, "cell": {"a": 5.619, "c": 10.729}, "sites": [["Ag", "4a", 0, 0.75, 0.125], ["Y", "4b", 0, 0.25, 0.375], ["F", "16f", 0.2822, 0, 0]], "relaxed_in": "r²SCAN", "starting_structure": "a calculated one from the Open Quantum Materials Database"}, "ground_state": {"method": "r²SCAN", "program": "dft", "energy_above_hull_meV_per_atom": 50, "band_gap_eV": 3.1, "magnetic_order": "none"}, "notes_on_the_results": {"notes": ["With 2% less and more volume (steps of 0.02 in ln V), and the shape and atoms relaxed, the pressure changes by +1.93 and −1.75 GPa, which is a bulk modulus of 92.0 GPa. Each 1% of volume changes a by 0.36% and c by 0.27%.", "The r²SCAN gap changes by 0 meV when squeezed and by +2 meV when stretched, so dE/d ln V is 0.05 eV and dE/dP is −0.5 meV per GPa. The two sides differ, so that slope is rough.", "The gap stays direct, so the least direct gap has nearly the same slope.", "A slope of under 1 eV in the volume is within the method's error, so even its sign is unsure.", "The remaining notes are on the crystal's structure and ground state.", "The crystal lies 50 meV per atom above another structure of this formula, one built by analogy with a form of KGdF₄, in space group Pnma."]}, "run_times": {"this_property": ["r²SCAN relaxation in a fixed cell, 5 runs (12 atoms, 245 k-points): from 5 s (1 step) to 13 s (3 steps) on 16 vCPUs (Intel Xeon), summing to 45 s.", "r²SCAN single point with band energies, 3 runs (12 atoms, 75 k-points): from 7 s (bands at 37 k-points) to 8 s (bands at 40 k-points) on 4 vCPUs (AMD EPYC), summing to 22 s.", "Together these used 13 vCPU-minutes."]}}